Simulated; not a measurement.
{"formula": "C13H19F2NO5", "space_group": "P-1", "property": "electric field gradients and quadrupole couplings", "method": {"name": "r²SCAN+rVV10", "program": "dft", "known_error": "In our tests on 74 crystals, 83 quadrupole couplings of various elements lay typically 10% from the measured ones, and within 25% four times in five, though small ones can be far off."}, "notes": ["The gradients are for atoms at rest. Vzz is the tensor's principal value of largest size. A coupling is the size of eQVzz/h, for the isotope's tabulated quadrupole moment Q (Stone, IAEA, INDC(NDS)-0833, 2021). A site's number counts its element's sites in the structure's order.", "Our tests had no ²H, and no ¹⁴N in a molecule. Where water or a CH₃, NH₃ or NH₄ group turns, a measured coupling is an average, and can be far smaller.", "The remaining notes are on the crystal's structure and ground state.", "In a crystal of molecules, the gap in r²SCAN+rVV10 was typically 35 to 45% narrower than by G₀W₀ in our tests."], "caution": "Some of these results are doubtful; see the notes after them.", "values": {"sites": {"C1": {"Vzz_1e21_V_per_m2": 0.64, "asymmetry": 0.73}, "C2": {"Vzz_1e21_V_per_m2": 0.67, "asymmetry": 0.61}, "C3": {"Vzz_1e21_V_per_m2": 0.93, "asymmetry": 0.24}, "C4": {"Vzz_1e21_V_per_m2": 0.75, "asymmetry": 0.17}, "C5": {"Vzz_1e21_V_per_m2": 3.9, "asymmetry": 0.81}, "C6": {"Vzz_1e21_V_per_m2": 5.66, "asymmetry": 0.21}, "C7": {"Vzz_1e21_V_per_m2": 1.04, "asymmetry": 0.46}, "C8": {"Vzz_1e21_V_per_m2": -1.42, "asymmetry": 0.74}, "C9": {"Vzz_1e21_V_per_m2": -4.94, "asymmetry": 0.7}, "C10": {"Vzz_1e21_V_per_m2": -0.61, "asymmetry": 0.67}, "C11": {"Vzz_1e21_V_per_m2": 3.29, "asymmetry": 0.87}, "C12": {"Vzz_1e21_V_per_m2": 3.37, "asymmetry": 0.97}, "C13": {"Vzz_1e21_V_per_m2": -3.77, "asymmetry": 0.94}, "H1": {"Vzz_1e21_V_per_m2": 2.83, "asymmetry": 0.03, "isotope": "2H", "quadrupole_coupling_size_MHz": 0.195, "highest_NQR_line_MHz": 0.148}, "H2": {"Vzz_1e21_V_per_m2": 2.62, "asymmetry": 0.08, "isotope": "2H", "quadrupole_coupling_size_MHz": 0.181, "highest_NQR_line_MHz": 0.139}, "H3": {"Vzz_1e21_V_per_m2": 2.75, "asymmetry": 0.02, "isotope": "2H", "quadrupole_coupling_size_MHz": 0.19, "highest_NQR_line_MHz": 0.144}, "H4": {"Vzz_1e21_V_per_m2": 2.84, "asymmetry": 0.04, "isotope": "2H", "quadrupole_coupling_size_MHz": 0.196, "highest_NQR_line_MHz": 0.149}, "H5": {"Vzz_1e21_V_per_m2": 2.77, "asymmetry": 0.02, "isotope": "2H", "quadrupole_coupling_size_MHz": 0.191, "highest_NQR_line_MHz": 0.144}, "H6": {"Vzz_1e21_V_per_m2": 2.74, "asymmetry": 0.03, "isotope": "2H", "quadrupole_coupling_size_MHz": 0.189, "highest_NQR_line_MHz": 0.143}, "H7": {"Vzz_1e21_V_per_m2": 2.79, "asymmetry": 0.04, "isotope": "2H", "quadrupole_coupling_size_MHz": 0.192, "highest_NQR_line_MHz": 0.146}, "H8": {"Vzz_1e21_V_per_m2": 2.75, "asymmetry": 0.05, "isotope": "2H", "quadrupole_coupling_size_MHz": 0.19, "highest_NQR_line_MHz": 0.145}, "H9": {"Vzz_1e21_V_per_m2": 2.79, "asymmetry": 0.03, "isotope": "2H", "quadrupole_coupling_size_MHz": 0.193, "highest_NQR_line_MHz": 0.146}, "H10": {"Vzz_1e21_V_per_m2": 2.59, "asymmetry": 0.05, "isotope": "2H", "quadrupole_coupling_size_MHz": 0.179, "highest_NQR_line_MHz": 0.136}, "H11": {"Vzz_1e21_V_per_m2": 2.8, "asymmetry": 0.03, "isotope": "2H", "quadrupole_coupling_size_MHz": 0.194, "highest_NQR_line_MHz": 0.147}, "H12": {"Vzz_1e21_V_per_m2": 2.81, "asymmetry": 0.04, "isotope": "2H", "quadrupole_coupling_size_MHz": 0.194, "highest_NQR_line_MHz": 0.147}, "H13": {"Vzz_1e21_V_per_m2": 3.27, "asymmetry": 0.15, "isotope": "2H", "quadrupole_coupling_size_MHz": 0.226, "highest_NQR_line_MHz": 0.178}, "H14": {"Vzz_1e21_V_per_m2": 2.78, "asymmetry": 0.03, "isotope": "2H", "quadrupole_coupling_size_MHz": 0.192, "highest_NQR_line_MHz": 0.145}, "H15": {"Vzz_1e21_V_per_m2": 2.69, "asymmetry": 0.07, "isotope": "2H", "quadrupole_coupling_size_MHz": 0.186, "highest_NQR_line_MHz": 0.143}, "H16": {"Vzz_1e21_V_per_m2": 2.22, "asymmetry": 0.17, "isotope": "2H", "quadrupole_coupling_size_MHz": 0.154, "highest_NQR_line_MHz": 0.122}, "H17": {"Vzz_1e21_V_per_m2": 2.82, "asymmetry": 0.03, "isotope": "2H", "quadrupole_coupling_size_MHz": 0.195, "highest_NQR_line_MHz": 0.148}, "H18": {"Vzz_1e21_V_per_m2": 2.77, "asymmetry": 0.04, "isotope": "2H", "quadrupole_coupling_size_MHz": 0.191, "highest_NQR_line_MHz": 0.145}, "H19": {"Vzz_1e21_V_per_m2": 2.64, "asymmetry": 0.05, "isotope": "2H", "quadrupole_coupling_size_MHz": 0.182, "highest_NQR_line_MHz": 0.139}, "O1": {"Vzz_1e21_V_per_m2": -15.1, "asymmetry": 0.05, "isotope": "17O", "quadrupole_coupling_size_MHz": 9.36, "highest_NQR_line_MHz": 2.81}, "O2": {"Vzz_1e21_V_per_m2": 12.4, "asymmetry": 0.17, "isotope": "17O", "quadrupole_coupling_size_MHz": 7.68, "highest_NQR_line_MHz": 2.29}, "O3": {"Vzz_1e21_V_per_m2": -14.8, "asymmetry": 0.04, "isotope": "17O", "quadrupole_coupling_size_MHz": 9.14, "highest_NQR_line_MHz": 2.74}, "O4": {"Vzz_1e21_V_per_m2": 14.8, "asymmetry": 0.27, "isotope": "17O", "quadrupole_coupling_size_MHz": 9.19, "highest_NQR_line_MHz": 2.72}, "O5": {"Vzz_1e21_V_per_m2": -12.0, "asymmetry": 0.7, "isotope": "17O", "quadrupole_coupling_size_MHz": 7.45, "highest_NQR_line_MHz": 2.07}, "N": {"Vzz_1e21_V_per_m2": -5.27, "asymmetry": 0.55, "Vzz_axis": "at 88° to the line to its nearest atom, an H", "isotope": "14N", "quadrupole_coupling_size_MHz": 2.61, "highest_NQR_line_MHz": 2.31}, "F1": {"Vzz_1e21_V_per_m2": 27.7, "asymmetry": 0.09}, "F2": {"Vzz_1e21_V_per_m2": 27.9, "asymmetry": 0.1}}}, "structure": {"cell": {"a": 5.677, "b": 9.784, "c": 12.951, "alpha": 91.79, "beta": 94.58, "gamma": 94.93}, "sites": [["C", "2i", 0.0101, 0.2388, 0.263], ["C", "2i", 0.0681, 0.7599, 0.6266], ["C", "2i", 0.1463, 0.2375, 0.4523], ["C", "2i", 0.201, 0.207, 0.99], ["C", "2i", 0.2044, 0.6377, 0.6002], ["C", "2i", 0.2099, 0.0983, 0.9057], ["C", "2i", 0.2425, 0.8869, 0.6147], ["C", "2i", 0.2312, 0.6769, 0.2694], ["C", "2i", 0.3444, 0.823, 0.287], ["C", "2i", 0.4071, 0.5761, 0.2465], ["C", "2i", 0.4539, 0.8897, 0.1933], ["C", "2i", 0.4463, 0.5424, 0.1401], ["C", "2i", 0.4703, 0.4807, 0.6735], ["H", "2i", 0.0921, 0.2383, 0.5311], ["H", "2i", 0.0344, 0.0642, 0.8695], ["H", "2i", 0.1408, 0.7757, 0.7957], ["H", "2i", 0.0842, 0.1662, 0.0467], ["H", "2i", 0.1179, 0.3329, 0.2476], ["H", "2i", 0.1169, 0.1526, 0.2522], ["H", "2i", 0.1303, 0.2992, 0.9593], ["H", "2i", 0.0892, 0.6759, 0.2074], ["H", "2i", 0.1565, 0.9793, 0.632], ["H", "2i", 0.153, 0.6532, 0.3419], ["H", "2i", 0.2338, 0.1442, 0.4392], ["H", "2i", 0.2743, 0.3262, 0.4459], ["H", "2i", 0.2783, 0.6006, 0.7576], ["H", "2i", 0.2969, 0.8911, 0.5358], ["H", "2i", 0.2989, 0.0111, 0.9344], ["H", "2i", 0.3491, 0.5706, -0.0021], ["H", "2i", 0.3755, 0.2339, 0.0303], ["H", "2i", 0.4015, 0.8854, 0.6681], ["H", "2i", 0.5033, 0.4549, 0.5942], ["O", "2i", 0.2351, 0.6023, 0.5116], ["O", "2i", 0.3084, 0.5988, 0.0699], ["O", "2i", 0.3548, 0.9718, 0.1418], ["O", "2i", 0.3384, 0.1558, 0.8207], ["O", "2i", 0.4015, 0.5351, 0.8845], ["N", "2i", 0.3094, 0.574, 0.6839], ["F", "2i", 0.1761, 0.9048, 0.3164], ["F", "2i", 0.4857, 0.1728, 0.632]], "relaxed_in": "r²SCAN+rVV10", "starting_structure": "a measured one from the Crystallography Open Database"}, "ground_state": {"method": "r²SCAN+rVV10", "program": "dft", "energy_above_hull_meV_per_atom": 190, "magnetic_order": "none"}, "notes_on_the_results": {"notes": ["By Löwdin's projections, N's p orbital along the axis of Vzz holds 1.55 electrons, and the two across it 1.25 each on average. These counts move charge from anions to cations, so they compare only between sites with like neighbours, and to about 0.03 electron. In our tests such counts followed large changes of a gradient, but not always those of about 10%.", "Where the asymmetry is near 1, Vzz's sign and axis say little.", "The remaining notes are on the crystal's structure and ground state.", "Its volume ends 7% smaller than in the measured structure from which it began. The calculation leaves out thermal and zero-point expansion."]}, "run_times": {"this_property": ["r²SCAN+rVV10 single point with electric field gradients (80 atoms, 60 k-points): 40 s on 16 vCPUs (AMD EPYC).", "r²SCAN+rVV10 single point (80 atoms, 60 k-points): 47 s on 16 vCPUs (AMD EPYC).", "Together these used 23 vCPU-minutes."]}}